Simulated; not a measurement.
{"series": "Responses to fields and strains: ZnO with 12 Cd on cation sites, in a cell of 48 formula units, as a film", "what_changes": "the strain", "about": "These values are gathered from the members' own records, and the series may have further members that aren't given here. A pair of members is compared in the methods that have both. The methods disagree on it if two put it in opposite orders, each by more than any stated margin, and it's otherwise too close to tell if one is within that margin. Signs are counted likewise. A percentage is null where the mean size is within the margin. Agreement between methods doesn't show that they're right.", "quantities": [{"quantity": "the wurtzite phase's static permittivity along c", "methods_and_checks": ["DFT, for one domain at 0 K, from structures that the learned potential PET-MAD proposed. Each functional has its own relaxations. Against measurements, the static permittivity of stress-free cells in r²SCAN+rVV10 had errors of +12 to +18% (2 values) in ZnO and its alloys."], "members": [{"member": "-3%", "r²SCAN+rVV10": 10.02, "r²SCAN": 10.1}, {"member": "-2%", "note": "Its own record lists a doubt. In LDA the wurtzite phase's gap is under 0.6 eV, where a functional's error in the gap can weigh heavily on the responses.", "r²SCAN+rVV10": 10.18, "r²SCAN": 10.26, "LDA": 11.53}, {"member": "-1%", "note": "Its own record lists a doubt. In LDA the wurtzite phase's gap is under 0.6 eV, where a functional's error in the gap can weigh heavily on the responses.", "r²SCAN+rVV10": 10.36, "r²SCAN": 10.45, "LDA": 11.67}, {"member": "0%", "note": "Its own record lists a doubt. In PBEsol and LDA the wurtzite phase's gap is under 0.6 eV, where a functional's error in the gap can weigh heavily on the responses.", "r²SCAN+rVV10": 10.57, "r²SCAN": 10.67, "PBEsol": 12.63, "LDA": 11.8}, {"member": "1%", "note": "Its own record lists a doubt. In PBEsol and LDA the wurtzite phase's gap is under 0.6 eV, where a functional's error in the gap can weigh heavily on the responses.", "r²SCAN+rVV10": 10.85, "r²SCAN": 10.94, "PBEsol": 12.81, "LDA": 11.97}, {"member": "2%", "note": "Its own record lists a doubt. In PBEsol and LDA the wurtzite phase's gap is under 0.6 eV, where a functional's error in the gap can weigh heavily on the responses.", "r²SCAN+rVV10": 11.21, "r²SCAN": 11.29, "PBEsol": 13.06, "LDA": 12.21}, {"member": "3%", "note": "Its own record lists a doubt. In PBEsol and LDA the wurtzite phase's gap is under 0.6 eV, where a functional's error in the gap can weigh heavily on the responses.", "r²SCAN+rVV10": 11.71, "r²SCAN": 11.75, "PBEsol": 13.41, "LDA": 12.55}], "agreement": {"margin": 0.05, "all methods": {"on_each_member's_sign": {"agree": 7, "disagree": 0}, "on_each_pair's_order": {"agree": 21, "disagree": 0}}, "r²SCAN against r²SCAN+rVV10": {"on_each_member's_sign": {"agree": 7, "disagree": 0}, "on_each_pair's_order": {"agree": 21, "disagree": 0}, "mean_difference": 0.08, "mean_absolute_difference_as_percent_of_the_mean_size": 0.7, "mean_absolute_difference_in_changes_between_members_as_percent_of_their_mean_size": 2.8}, "LDA against r²SCAN+rVV10": {"on_each_member's_sign": {"agree": 6, "disagree": 0}, "on_each_pair's_order": {"agree": 15, "disagree": 0}, "mean_difference": 1.14, "mean_absolute_difference_as_percent_of_the_mean_size": 10.6, "mean_absolute_difference_in_changes_between_members_as_percent_of_their_mean_size": 34.3}, "PBEsol against r²SCAN+rVV10": {"on_each_member's_sign": {"agree": 4, "disagree": 0}, "on_each_pair's_order": {"agree": 6, "disagree": 0}, "mean_difference": 1.89, "mean_absolute_difference_as_percent_of_the_mean_size": 17.1, "mean_absolute_difference_in_changes_between_members_as_percent_of_their_mean_size": 31.5}}}, {"quantity": "the wurtzite phase's e33, in C/m²", "methods_and_checks": ["DFT, for one domain at 0 K, from structures that the learned potential PET-MAD proposed. Each functional has its own relaxations. Against measurements, the constants e of stress-free cells in r²SCAN+rVV10 had errors of +9 to +43% (3 values) in ZnO and its alloys."], "members": [{"member": "-3%", "r²SCAN+rVV10": 1.08, "r²SCAN": 1.01}, {"member": "-2%", "note": "Its own record lists a doubt. In LDA the wurtzite phase's gap is under 0.6 eV, where a functional's error in the gap can weigh heavily on the responses.", "r²SCAN+rVV10": 1.19, "r²SCAN": 1.13, "LDA": 1.2}, {"member": "-1%", "note": "Its own record lists a doubt. In LDA the wurtzite phase's gap is under 0.6 eV, where a functional's error in the gap can weigh heavily on the responses.", "r²SCAN+rVV10": 1.32, "r²SCAN": 1.25, "LDA": 1.31}, {"member": "0%", "note": "Its own record lists a doubt. In PBEsol and LDA the wurtzite phase's gap is under 0.6 eV, where a functional's error in the gap can weigh heavily on the responses.", "r²SCAN+rVV10": 1.46, "r²SCAN": 1.39, "PBEsol": 1.36, "LDA": 1.44}, {"member": "1%", "note": "Its own record lists a doubt. In PBEsol and LDA the wurtzite phase's gap is under 0.6 eV, where a functional's error in the gap can weigh heavily on the responses.", "r²SCAN+rVV10": 1.61, "r²SCAN": 1.54, "PBEsol": 1.5, "LDA": 1.58}, {"member": "2%", "note": "Its own record lists a doubt. In PBEsol and LDA the wurtzite phase's gap is under 0.6 eV, where a functional's error in the gap can weigh heavily on the responses.", "r²SCAN+rVV10": 1.8, "r²SCAN": 1.73, "PBEsol": 1.68, "LDA": 1.76}, {"member": "3%", "note": "Its own record lists a doubt. In PBEsol and LDA the wurtzite phase's gap is under 0.6 eV, where a functional's error in the gap can weigh heavily on the responses.", "r²SCAN+rVV10": 2.03, "r²SCAN": 1.94, "PBEsol": 1.88, "LDA": 1.97}], "agreement": {"margin": 0.015, "all methods": {"on_each_member's_sign": {"agree": 7, "disagree": 0}, "on_each_pair's_order": {"agree": 21, "disagree": 0}}, "r²SCAN against r²SCAN+rVV10": {"on_each_member's_sign": {"agree": 7, "disagree": 0}, "on_each_pair's_order": {"agree": 21, "disagree": 0}, "mean_difference": -0.0714, "mean_absolute_difference_as_percent_of_the_mean_size": 4.8, "mean_absolute_difference_in_changes_between_members_as_percent_of_their_mean_size": 2.1}, "LDA against r²SCAN+rVV10": {"on_each_member's_sign": {"agree": 6, "disagree": 0}, "on_each_pair's_order": {"agree": 15, "disagree": 0}, "mean_difference": -0.025, "mean_absolute_difference_as_percent_of_the_mean_size": 1.8, "mean_absolute_difference_in_changes_between_members_as_percent_of_their_mean_size": 7.8}, "PBEsol against r²SCAN+rVV10": {"on_each_member's_sign": {"agree": 4, "disagree": 0}, "on_each_pair's_order": {"agree": 6, "disagree": 0}, "mean_difference": -0.12, "mean_absolute_difference_as_percent_of_the_mean_size": 7.0, "mean_absolute_difference_in_changes_between_members_as_percent_of_their_mean_size": 8.4}}}, {"quantity": "the wurtzite phase's d33 with its plane clamped, in pm/V", "methods_and_checks": ["DFT, for one domain at 0 K, from structures that the learned potential PET-MAD proposed. Each functional has its own relaxations. Against measurements, the constants d of stress-free cells in r²SCAN+rVV10 had errors of +71 to +122% (2 values) in ZnO and its alloys."], "members": [{"member": "-3%", "r²SCAN+rVV10": 4.37, "r²SCAN": 4.18}, {"member": "-2%", "note": "Its own record lists a doubt. In LDA the wurtzite phase's gap is under 0.6 eV, where a functional's error in the gap can weigh heavily on the responses.", "r²SCAN+rVV10": 5.31, "r²SCAN": 5.07, "LDA": 4.98}, {"member": "-1%", "note": "Its own record lists a doubt. In LDA the wurtzite phase's gap is under 0.6 eV, where a functional's error in the gap can weigh heavily on the responses.", "r²SCAN+rVV10": 6.45, "r²SCAN": 6.17, "LDA": 5.96}, {"member": "0%", "note": "Its own record lists a doubt. In PBEsol and LDA the wurtzite phase's gap is under 0.6 eV, where a functional's error in the gap can weigh heavily on the responses.", "r²SCAN+rVV10": 7.89, "r²SCAN": 7.56, "PBEsol": 7.46, "LDA": 7.19}, {"member": "1%", "note": "Its own record lists a doubt. In PBEsol and LDA the wurtzite phase's gap is under 0.6 eV, where a functional's error in the gap can weigh heavily on the responses.", "r²SCAN+rVV10": 9.76, "r²SCAN": 9.34, "PBEsol": 9.15, "LDA": 8.77}, {"member": "2%", "note": "Its own record lists a doubt. In PBEsol and LDA the wurtzite phase's gap is under 0.6 eV, where a functional's error in the gap can weigh heavily on the responses.", "r²SCAN+rVV10": 12.3, "r²SCAN": 11.72, "PBEsol": 11.4, "LDA": 10.88}, {"member": "3%", "note": "Its own record lists a doubt. In PBEsol and LDA the wurtzite phase's gap is under 0.6 eV, where a functional's error in the gap can weigh heavily on the responses.", "r²SCAN+rVV10": 15.86, "r²SCAN": 15.03, "PBEsol": 14.55, "LDA": 13.83}], "agreement": {"margin": 0.05, "all methods": {"on_each_member's_sign": {"agree": 7, "disagree": 0}, "on_each_pair's_order": {"agree": 21, "disagree": 0}}, "r²SCAN against r²SCAN+rVV10": {"on_each_member's_sign": {"agree": 7, "disagree": 0}, "on_each_pair's_order": {"agree": 21, "disagree": 0}, "mean_difference": -0.41, "mean_absolute_difference_as_percent_of_the_mean_size": 4.6, "mean_absolute_difference_in_changes_between_members_as_percent_of_their_mean_size": 5.3}, "LDA against r²SCAN+rVV10": {"on_each_member's_sign": {"agree": 6, "disagree": 0}, "on_each_pair's_order": {"agree": 15, "disagree": 0}, "mean_difference": -0.993, "mean_absolute_difference_as_percent_of_the_mean_size": 10.4, "mean_absolute_difference_in_changes_between_members_as_percent_of_their_mean_size": 16.0}, "PBEsol against r²SCAN+rVV10": {"on_each_member's_sign": {"agree": 4, "disagree": 0}, "on_each_pair's_order": {"agree": 6, "disagree": 0}, "mean_difference": -0.812, "mean_absolute_difference_as_percent_of_the_mean_size": 7.1, "mean_absolute_difference_in_changes_between_members_as_percent_of_their_mean_size": 11.1}}}, {"quantity": "the wurtzite phase's thickness coupling kt², in %", "methods_and_checks": ["DFT, for one domain at 0 K, from structures that the learned potential PET-MAD proposed. Each functional has its own relaxations. This quantity wasn't checked against measurements in ZnO."], "members": [{"member": "-3%", "r²SCAN+rVV10": 5.0, "r²SCAN": 4.5}, {"member": "-2%", "note": "Its own record lists a doubt. In LDA the wurtzite phase's gap is under 0.6 eV, where a functional's error in the gap can weigh heavily on the responses.", "r²SCAN+rVV10": 6.6, "r²SCAN": 5.9, "LDA": 5.5}, {"member": "-1%", "note": "Its own record lists a doubt. In LDA the wurtzite phase's gap is under 0.6 eV, where a functional's error in the gap can weigh heavily on the responses.", "r²SCAN+rVV10": 8.5, "r²SCAN": 7.7, "LDA": 7.0}, {"member": "0%", "note": "Its own record lists a doubt. In PBEsol and LDA the wurtzite phase's gap is under 0.6 eV, where a functional's error in the gap can weigh heavily on the responses.", "r²SCAN+rVV10": 10.9, "r²SCAN": 10.0, "PBEsol": 8.3, "LDA": 9.0}, {"member": "1%", "note": "Its own record lists a doubt. In PBEsol and LDA the wurtzite phase's gap is under 0.6 eV, where a functional's error in the gap can weigh heavily on the responses.", "r²SCAN+rVV10": 14.1, "r²SCAN": 13.0, "PBEsol": 10.8, "LDA": 11.6}, {"member": "2%", "note": "Its own record lists a doubt. In PBEsol and LDA the wurtzite phase's gap is under 0.6 eV, where a functional's error in the gap can weigh heavily on the responses.", "r²SCAN+rVV10": 18.3, "r²SCAN": 16.8, "PBEsol": 14.2, "LDA": 15.0}, {"member": "3%", "note": "Its own record lists a doubt. In PBEsol and LDA the wurtzite phase's gap is under 0.6 eV, where a functional's error in the gap can weigh heavily on the responses.", "r²SCAN+rVV10": 23.7, "r²SCAN": 21.9, "PBEsol": 18.8, "LDA": 19.7}], "agreement": {"margin": 0.15, "all methods": {"on_each_member's_sign": {"agree": 7, "disagree": 0}, "on_each_pair's_order": {"agree": 21, "disagree": 0}}, "r²SCAN against r²SCAN+rVV10": {"on_each_member's_sign": {"agree": 7, "disagree": 0}, "on_each_pair's_order": {"agree": 21, "disagree": 0}, "mean_difference": -1.04, "mean_absolute_difference_as_percent_of_the_mean_size": 8.4, "mean_absolute_difference_in_changes_between_members_as_percent_of_their_mean_size": 6.8}, "LDA against r²SCAN+rVV10": {"on_each_member's_sign": {"agree": 6, "disagree": 0}, "on_each_pair's_order": {"agree": 15, "disagree": 0}, "mean_difference": -2.38, "mean_absolute_difference_as_percent_of_the_mean_size": 17.4, "mean_absolute_difference_in_changes_between_members_as_percent_of_their_mean_size": 17.4}, "PBEsol against r²SCAN+rVV10": {"on_each_member's_sign": {"agree": 4, "disagree": 0}, "on_each_pair's_order": {"agree": 6, "disagree": 0}, "mean_difference": -3.72, "mean_absolute_difference_as_percent_of_the_mean_size": 22.2, "mean_absolute_difference_in_changes_between_members_as_percent_of_their_mean_size": 18.1}}}, {"quantity": "the wurtzite phase's C33, in GPa", "methods_and_checks": ["DFT, for one domain at 0 K, from structures that the learned potential PET-MAD proposed. Each functional has its own relaxations. Against measurements, the stiffness of stress-free cells in r²SCAN+rVV10 had errors of −19 to +14% (5 values) in ZnO and its alloys."], "members": [{"member": "-3%", "r²SCAN+rVV10": 246.0, "r²SCAN": 243.0}, {"member": "-2%", "note": "Its own record lists a doubt. In LDA the wurtzite phase's gap is under 0.6 eV, where a functional's error in the gap can weigh heavily on the responses.", "r²SCAN+rVV10": 224.0, "r²SCAN": 222.0, "LDA": 241.0}, {"member": "-1%", "note": "Its own record lists a doubt. In LDA the wurtzite phase's gap is under 0.6 eV, where a functional's error in the gap can weigh heavily on the responses.", "r²SCAN+rVV10": 204.0, "r²SCAN": 202.0, "LDA": 220.0}, {"member": "0%", "note": "Its own record lists a doubt. In PBEsol and LDA the wurtzite phase's gap is under 0.6 eV, where a functional's error in the gap can weigh heavily on the responses.", "r²SCAN+rVV10": 184.0, "r²SCAN": 184.0, "PBEsol": 182.0, "LDA": 200.0}, {"member": "1%", "note": "Its own record lists a doubt. In PBEsol and LDA the wurtzite phase's gap is under 0.6 eV, where a functional's error in the gap can weigh heavily on the responses.", "r²SCAN+rVV10": 165.0, "r²SCAN": 165.0, "PBEsol": 164.0, "LDA": 181.0}, {"member": "2%", "note": "Its own record lists a doubt. In PBEsol and LDA the wurtzite phase's gap is under 0.6 eV, where a functional's error in the gap can weigh heavily on the responses.", "r²SCAN+rVV10": 147.0, "r²SCAN": 147.0, "PBEsol": 147.0, "LDA": 161.0}, {"member": "3%", "note": "Its own record lists a doubt. In PBEsol and LDA the wurtzite phase's gap is under 0.6 eV, where a functional's error in the gap can weigh heavily on the responses.", "r²SCAN+rVV10": 128.0, "r²SCAN": 129.0, "PBEsol": 130.0, "LDA": 142.0}], "agreement": {"margin": 1.5, "all methods": {"on_each_member's_sign": {"agree": 7, "disagree": 0}, "on_each_pair's_order": {"agree": 21, "disagree": 0}}, "r²SCAN against r²SCAN+rVV10": {"on_each_member's_sign": {"agree": 7, "disagree": 0}, "on_each_pair's_order": {"agree": 21, "disagree": 0}, "mean_difference": -0.857, "mean_absolute_difference_as_percent_of_the_mean_size": 0.6, "mean_absolute_difference_in_changes_between_members_as_percent_of_their_mean_size": 3.3}, "LDA against r²SCAN+rVV10": {"on_each_member's_sign": {"agree": 6, "disagree": 0}, "on_each_pair's_order": {"agree": 15, "disagree": 0}, "mean_difference": 15.5, "mean_absolute_difference_as_percent_of_the_mean_size": 8.8, "mean_absolute_difference_in_changes_between_members_as_percent_of_their_mean_size": 3.1}, "PBEsol against r²SCAN+rVV10": {"on_each_member's_sign": {"agree": 4, "disagree": 0}, "on_each_pair's_order": {"agree": 6, "disagree": 0}, "mean_difference": -0.25, "mean_absolute_difference_as_percent_of_the_mean_size": 0.8, "mean_absolute_difference_in_changes_between_members_as_percent_of_their_mean_size": 7.0}}}]}